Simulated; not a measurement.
{"formula": "YCuF5", "space_group": "C2/c", "property": "phonon spectrum", "method": {"name": "harmonic phonons by finite displacements in r²SCAN", "program": "The DFT code for the forces and phonopy 4.13 for the interpolation, with our own scripts for the force constants and sums", "known_error": "In our tests of r²SCAN on magnetic insulators, mostly with a U, the highest optical frequency at Γ, without any longitudinal shift, was typically 1% from the measured one and at worst 35% (17 crystals), and the entropy, which lacks the spins' part, up to 22% too low (4)."}, "notes": ["The force constants are from frozen waves at 6 distinct wavevectors, on a superlattice that is at least 11 Å across.", "The LO–TO splitting is from Born charges and ε∞ found by perturbation theory with PBEsol+U, on the crystal as relaxed in PBEsol+U, with a U of 7 eV on Cu, so the longitudinal modes and the highest frequency are less sure than the rest.", "The optical frequencies at Γ are without the shift of the longitudinal modes.", "The sums over the modes are given whether or not the crystal survives to each temperature, and leave out anharmonicity, thermal expansion and the spins' part.", "An instability between the calculated wavevectors could be missed, as could a weak one to a uniform strain.", "The Debye temperature is that of a Debye spectrum with the same mean frequency, and can lie far from the usual one, which rests on the sound waves.", "The dispersion's lines are in the reciprocal axes of the conventional cell, and run from Γ up to the wave that doubles the primitive cell. A point with * is interpolated, which is least sure for the lowest branches, and can make a real mode imaginary. At ζ = 0 the longitudinal modes have their shift for that direction.", "Wavevectors q are in the reciprocal axes of the conventional cell.", "The remaining notes are on the crystal's structure and ground state.", "r²SCAN can choose the wrong magnetic order, or give one to a crystal that really has none."], "caution": "Some of these results are doubtful; see the notes after them.", "structure": {"cell": {"a": 8.7, "b": 7.006, "c": 7.213, "beta": 113.21}, "sites": [["Y", "4e", 0, 0.4404, 0.25], ["Cu", "4a", 0, 0, 0], ["F", "4e", 0, 0.1115, 0.25], ["F", "8f", 0.0156, 0.3244, 0.9635], ["F", "8f", 0.2305, 0.0389, 0.6238]], "relaxed_in": "r²SCAN", "starting_structure": "a calculated one from the Alexandria database"}, "values": {"has_imaginary_modes": null, "highest_frequency_cm-1": 658, "optical_frequencies_at_gamma_cm-1": [24, 61, 81, 85, 102, 116, 147, 154, 155, 156, 169, 183, 185, 194, 195, 201, 207, 220, 235, 242, 262, 263, 283, 285, 297, 304, 317, 319, 334, 335, 344, 390, 417, 432, 474, 535, 555, 565, 584], "highest_longitudinal_frequency_at_gamma_cm-1": 658, "frequencies_at_zone_boundary_cm-1": {"q = (1/2, 1/2, 0)": [32, 65, 68, 81, 85, 88, 105, 118, 127, 134, 141, 145, 151, 153, 158, 167, 186, 192, 202, 204, 224, 241, 251, 260, 268, 275, 289, 295, 308, 308, 325, 353, 378, 381, 392, 403, 450, 480, 533, 562, 580, 604], "q = (1, 0, 0)": [53, 61, 61, 67, 77, 94, 113, 128, 129, 133, 146, 147, 161, 162, 172, 179, 183, 186, 202, 206, 214, 232, 237, 262, 264, 281, 289, 294, 320, 331, 333, 337, 347, 348, 422, 422, 436, 475, 534, 553, 584, 589], "q = (0, 0, 1/2)": [56, 56, 66, 66, 83, 83, 91, 91, 126, 126, 150, 150, 158, 158, 175, 175, 194, 194, 209, 209, 237, 237, 246, 246, 276, 276, 296, 296, 301, 301, 334, 334, 370, 370, 421, 421, 449, 449, 562, 562, 583, 583], "q = (1/2, 1/2, 1/2)": [63, 72, 77, 85, 89, 99, 100, 110, 121, 122, 133, 149, 156, 157, 163, 186, 189, 199, 203, 209, 223, 236, 244, 248, 261, 264, 286, 301, 327, 328, 333, 338, 368, 388, 397, 409, 437, 466, 550, 556, 581, 589], "q = (1, 0, 1/2)": [82, 82, 95, 95, 107, 107, 119, 119, 126, 126, 145, 145, 151, 151, 162, 162, 182, 182, 198, 198, 219, 219, 242, 242, 291, 291, 309, 309, 311, 311, 327, 327, 371, 371, 399, 399, 456, 456, 545, 545, 592, 592]}, "dispersion_cm-1": {"(ζ, 0, 0)": {"ζ = 0": [0, 0, 0, 24, 61, 81, 85, 102, 117, 147, 154, 156, 156, 169, 183, 185, 195, 195, 201, 207, 235, 242, 253, 262, 263, 283, 285, 297, 311, 317, 319, 334, 335, 344, 390, 417, 432, 474, 555, 565, 584, 658], "ζ = 1/2*": [38, 42, 44, 81, 81, 88, 91, 120, 126, 137, 146, 146, 151, 164, 164, 179, 184, 188, 203, 210, 237, 247, 251, 263, 278, 285, 289, 293, 299, 320, 328, 333, 336, 347, 401, 411, 465, 475, 536, 550, 576, 638], "ζ = 1": [53, 61, 61, 67, 77, 94, 113, 128, 129, 133, 146, 147, 161, 162, 172, 179, 183, 186, 202, 206, 214, 232, 237, 262, 264, 281, 289, 294, 320, 331, 333, 337, 347, 348, 422, 422, 436, 475, 534, 553, 584, 589]}, "(0, ζ, 0)": {"ζ = 0": [0, 0, 0, 24, 61, 81, 85, 102, 116, 147, 155, 156, 162, 183, 185, 190, 194, 198, 201, 207, 220, 239, 242, 262, 263, 283, 285, 297, 304, 319, 322, 335, 344, 390, 417, 427, 463, 474, 535, 555, 565, 589], "ζ = 1/2*": [52, 59, 63, 77, 86, 90, 102, 107, 115, 123, 143, 146, 153, 163, 179, 181, 191, 198, 201, 211, 216, 226, 234, 241, 259, 273, 287, 303, 311, 322, 330, 351, 378, 396, 398, 412, 452, 479, 537, 546, 577, 588], "ζ = 1": [53, 61, 61, 67, 77, 94, 113, 128, 129, 133, 146, 147, 161, 162, 172, 179, 183, 186, 202, 206, 214, 232, 237, 262, 264, 281, 289, 294, 320, 331, 333, 337, 347, 348, 422, 422, 436, 475, 534, 553, 584, 589]}, "(0, 0, ζ)": {"ζ = 0": [0, 0, 0, 24, 61, 81, 85, 102, 120, 147, 154, 156, 158, 169, 183, 185, 195, 198, 201, 214, 222, 235, 242, 263, 270, 283, 285, 297, 304, 317, 319, 334, 344, 390, 417, 418, 432, 491, 555, 565, 581, 584], "ζ = 1/4*": [33, 36, 48, 66, 67, 75, 93, 103, 116, 130, 152, 157, 159, 165, 166, 180, 195, 205, 207, 219, 227, 229, 246, 258, 268, 280, 288, 298, 303, 310, 325, 340, 348, 386, 419, 420, 434, 476, 557, 566, 581, 584], "ζ = 1/2": [56, 56, 66, 66, 83, 83, 91, 91, 126, 126, 150, 150, 158, 158, 175, 175, 194, 194, 209, 209, 237, 237, 246, 246, 276, 276, 296, 296, 301, 301, 334, 334, 370, 370, 421, 421, 449, 449, 562, 562, 583, 583]}}, "density_of_states": {"bin_width_cm-1": 40, "percent_of_modes": [1, 8, 12, 12, 10, 10, 9, 8, 8, 5, 4, 4, 0, 4, 5, 1, 0]}, "mean_frequency_cm-1": 257, "mean_frequency_by_element_cm-1": {"Y": 202, "Cu": 217, "F": 275}, "debye_temperature_of_the_mean_frequency_K": 492, "widest_gap_cm-1": 14, "branch_groups": [{"branches": 38, "range_cm-1": [0, 519], "kinetic_energy_percent": {"F": 70, "Y": 16, "Cu": 15}}, {"branches": 4, "range_cm-1": [533, 658], "kinetic_energy_percent": {"F": 88}}], "zero_point_energy_meV_per_atom": 47.7, "vibrational_free_energy_meV_per_atom": {"50 K": 47, "100 K": 45, "200 K": 31, "298 K": 8, "600 K": -101, "1000 K": -304}, "vibrational_entropy_J_per_K_mol_atoms": {"50 K": 2.3, "100 K": 7.8, "200 K": 18.2, "298 K": 26.2, "600 K": 42.2, "1000 K": 54.7}, "isochoric_heat_capacity_J_per_K_mol_atoms": {"50 K": 4.8, "100 K": 11.3, "200 K": 18.5, "298 K": 21.4, "600 K": 23.9, "1000 K": 24.6}, "isochoric_specific_heat_at_298_K_J_per_g_K": 0.607, "mean_on_site_force_constant_N_per_m": {"Y": 275, "Cu": 243, "F": 112}, "rms_displacement_along_one_axis_at_298_K_Å": null, "rms_displacement_along_one_axis_at_0_K_Å": null, "rms_displacement_by_axis_at_298_K_Å": null}, "ground_state": {"method": "r²SCAN", "program": "dft", "energy_above_hull_meV_per_atom": 61, "magnetic_order": "antiferromagnetic"}, "notes_on_the_results": {"notes": ["The zone's boundary is listed only where a wave doubles the cell. The softest mode there has 99% of its kinetic energy on F. F moves furthest.", "A mode at Γ or on the zone's boundary is too soft, beside the calculation's noise, to be sure of its frequency or that it's real, so the displacements are unsettled and may be far off, and the sums at 50 to 200 K are less sure than the rest.", "The forces are those of its calculated antiferromagnetic order at 0 K.", "The remaining notes are on the crystal's structure and ground state.", "Without a U, the gap in r²SCAN of a compound with moments on an open d shell can be several times too narrow."]}, "run_times": {"this_property": ["r²SCAN single point, 108 runs (spin-polarised): from 14 s (14 atoms, 144 k-points) to 57 s (28 atoms, 72 k-points) on 16 vCPUs (AMD EPYC), summing to 67 min.", "PBEsol+U single point, 4 runs (14 atoms, spin-polarised): from 9 s (32 k-points, light settings) to 15 s (48 k-points) on 4 vCPUs (AMD EPYC), summing to 47 s.", "PBEsol+U single point (14 atoms, 243 k-points, spin-polarised): 20 s on 16 vCPUs (AMD EPYC).", "PBEsol+U search for the lowest filling of the orbitals, 2 runs (14 atoms, spin-polarised, light settings): 7 s (16 k-points) and 16 s (12 k-points) on 4 vCPUs (AMD EPYC).", "PBEsol+U relaxation (14 atoms, 48 k-points, spin-polarised, 6 steps): 14 s on 16 vCPUs (AMD EPYC).", "PBEsol+U single point with band energies, 2 runs (14 atoms, 243 k-points, spin-polarised): 24 s (bands at 78 k-points) and 28 s (bands at 191 k-points) on 16 vCPUs (AMD EPYC).", "PBEsol+U DFPT permittivity and Born charges with their ground state (14 atoms, 48 k-points, further k-points of its own for the field's response, spin-polarised): 42 s on 16 vCPUs (AMD EPYC).", "phonopy, phonon spectrum and thermal properties from given force constants (14 atoms): 5 s on 4 vCPUs (AMD EPYC).", "phonopy, phonon density of states from given force constants (14 atoms): 3 s on 4 vCPUs (AMD EPYC).", "phonopy, phonon dispersion from given force constants (14 atoms): 3 s on 4 vCPUs (AMD EPYC).", "Together these used 18 vCPU-hours."]}}